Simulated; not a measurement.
{"formula": "YAsO4", "space_group": "I4_1/amd", "property": "relaxed structure and ground state", "method": {"name": "MS2", "program": "VASP 6.6.1", "in_general": "The crystal is relaxed with density functional theory in VASP, a plane-wave PAW code, using MS2, a meta-GGA functional, with spin. DFT starts from a learned potential's guess (PET-MAD or PET-OMat) where that lies near the starting structure, and from the starting structure too where the guess goes far. A few collinear magnetic orders are tried wherever a moment survives, and the relaxation keeps the starting symmetry unless such an order lowers it. All this is at 0 K, for perfectly ordered crystals, without zero-point energy, spin–orbit coupling, a Hubbard U or long-range dispersion forces. VASP gives the energies, forces and stresses, and our own optimiser moves the atoms and the cell, with the stress corrected for the finite cutoff. In our tests, runs on one structure settled in states up to 0.17 eV per atom apart, and volumes were up to 8% too small."}, "structure": {"origin_choice": 2, "cell": {"a": 7.066, "c": 6.289}, "sites": [["Y", "4a", 0, 0.75, 0.125], ["As", "4b", 0, 0.25, 0.375], ["O", "16h", 0, 0.0691, 0.2]], "relaxed_in": "MS2", "starting_structure": "a calculated one from the Materials Project", "before_relaxation": {"space_group": "I4_1/amd", "origin_choice": 2, "cell": {"a": 7.068, "c": 6.311}, "sites": [["Y", "4a", 0, 0.75, 0.125], ["As", "4b", 0, 0.25, 0.375], ["O", "16h", 0, 0.0682, 0.2]]}}, "values": {"volume_Å3_per_atom": 13.08, "density_g_per_cm3": 4.82, "formation_energy_eV_per_atom": -2.552, "band_gap_eV": 4.65, "least_direct_gap_eV": 4.65, "magnetic_order": "none"}, "notes_on_the_results": {"notes": ["Relaxed YAsO₄: space group I4_1/amd, 12 atoms in the primitive cell, 13.08 Å³ per atom, 4.82 g/cm³", "Neighbours: Y has 8 O (4 at 2.30 and 4 at 2.41 Å). As has 4 O at 1.69 Å [AsO₄ tetrahedron, angles 99 to 115°]. O has 1 As at 1.69 Å and 2 Y at 2.30 and 2.41 Å. The shortest Y–Y distance is 3.87 Å.", "Formation energy: −2.552 eV per atom, from hcp Y (space group P6_3/mmc, ferromagnetic in MS2, unlike the real metal), grey As (space group R-3m) and O₂ molecules.", "Magnetism: no moments survive from a start with parallel spins.", "Band gap (MS2): 4.65 eV, direct, at Γ."]}, "run_times": {"this_calculation": ["VASP, MS2 single point, 2 runs (12 atoms): 2.6 min (3×3×3 k-mesh, spin-polarised, light settings) and 3.1 min (5×5×5 k-mesh) on 4 vCPUs (AMD EPYC).", "The learned potential PET-OMat, finite-difference Hessian to precondition DFT's relaxation (12 atoms): 10 s on 4 vCPUs (AMD EPYC).", "VASP, MS2 relaxation (12 atoms, 3×3×3 k-mesh, 3 steps): 5.4 min on 4 vCPUs (AMD EPYC).", "VASP, MS2 single point with band energies (12 atoms, 4×4×4 k-mesh, bands at 79 k-points): 7.2 min on 4 vCPUs (Intel Xeon).", "Together these used 74 vCPU-minutes."]}}